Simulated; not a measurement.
{"formula": "C18H38N4O8", "space_group": "P-1", "property": "orbital make-up of the electronic states", "method": {"name": "r²SCAN+rVV10, with Löwdin's projections of the states", "program": "our DFT code", "known_error": "In our tests on 61 crystals, our DFT code and VASP agreed within 0.05 eV on a centre and 1 point on a share nine times in ten, but another choice of orbitals often changes a share by 10 to 60% of itself, and typically moves a centre by 0.1 eV, or by 0.3 for an early metal's d and 0.7 for a metal's p."}, "notes": ["Our DFT code projects the states on free atoms' orbitals, made orthogonal by Löwdin's method, and our own script averages over energy, so counts and shares are approximate.", "A shell's centre is the mean energy of the middle 80% of its filled states, over all its element's atoms, and its marks are the means around their 10% and 90% points. Its count includes its share of the bonds, so a formally empty shell has one too.", "What a shell has below the lowest energy that is counted, as in the 2s bands of N, O and F, is left out, so its count can be short.", "Energies are from the valence-band top, and states are counted down to −12 eV. A shell may have gaps between its marks, so its centre is a mean and needn't be a level. Weight in a distant band can pull a mark far out, and the centre too.", "The shares of the highest filled and the lowest empty state are means over any states that are degenerate with them. Those within 0.3 eV can differ, since a flatter band nearby can outweigh that state.", "The rest of the states lies in shells that aren't named, such as most elements' outer s, or in no orbital, as between the atoms.", "The remaining notes are on the crystal's structure and ground state.", "In a crystal of molecules, the gap in r²SCAN+rVV10 was typically 35 to 45% narrower than by G₀W₀ in our tests."], "values": {"filled_shells": {"C 2p": {"electrons_per_atom": 2.8, "centre_eV": -4.58, "lower_mark_eV": -8.8, "upper_mark_eV": -2.0}, "H 1s": {"electrons_per_atom": 0.6, "centre_eV": -5.25, "lower_mark_eV": -9.8, "upper_mark_eV": -2.1}, "O 2p": {"electrons_per_atom": 4.8, "centre_eV": -2.75, "lower_mark_eV": -6.8, "upper_mark_eV": -0.2}, "N 2p": {"electrons_per_atom": 4.0, "centre_eV": -5.8, "lower_mark_eV": -9.7, "upper_mark_eV": -0.8}}, "shares_within_0.3_eV_of_the_valence_band_top_percent": {"O 2p": 77, "C 2p": 12, "N 2p": 5, "H 1s": 3, "the rest": 3}, "shares_within_0.3_eV_of_the_conduction_band_bottom_percent": {"C 2p": 53, "O 2p": 19, "N 2p": 14, "H 1s": 4, "the rest": 11}, "shares_of_the_highest_filled_state_percent": {"O 2p": 84, "N 2p": 7, "C 2p": 5, "H 1s": 2, "the rest": 1}, "shares_of_the_lowest_empty_state_percent": {"C 2p": 50, "O 2p": 19, "N 2p": 12, "H 1s": 8, "the rest": 11}}, "structure": {"cell": {"a": 5.758, "b": 7.625, "c": 12.574, "alpha": 76.97, "beta": 81.78, "gamma": 78.29}, "sites": [["C", "2i", 0.0018, 0.2376, 0.0507], ["C", "2i", 0.0787, 0.5563, 0.9578], ["C", "2i", 0.166, 0.8694, 0.8678], ["C", "2i", 0.1834, 0.3787, 0.3667], ["C", "2i", 0.2972, 0.6633, 0.3872], ["C", "2i", 0.3128, 0.5997, 0.1985], ["C", "2i", 0.3484, 0.514, 0.3184], ["C", "2i", 0.4464, 0.81, 0.339], ["C", "2i", 0.4563, 0.7519, 0.1543], ["H", "2i", 0.0015, 0.2029, 0.9706], ["H", "2i", 0.0774, 0.5258, 0.8767], ["H", "2i", 0.1075, 0.7241, 0.3889], ["H", "2i", 0.1233, 0.6548, 0.1927], ["H", "2i", 0.1507, 0.7768, 0.6109], ["H", "2i", 0.184, 0.1964, 0.0736], ["H", "2i", 0.1804, 0.9388, 0.6604], ["H", "2i", 0.1808, 0.1282, 0.4702], ["H", "2i", 0.2119, 0.9462, 0.2214], ["H", "2i", 0.2636, 0.5184, 0.9776], ["H", "2i", 0.3332, 0.6044, 0.472], ["H", "2i", 0.3526, 0.2995, 0.8446], ["H", "2i", 0.3662, 0.4952, 0.1485], ["H", "2i", 0.4063, 0.9193, 0.3848], ["H", "2i", 0.3629, 0.2459, 0.6627], ["H", "2i", 0.4216, 0.8189, 0.0703], ["H", "2i", 0.4617, 0.188, 0.4292], ["H", "2i", 0.4894, 1.0003, 0.1903], ["H", "2i", 0.4663, 0.5553, 0.6758], ["O", "2i", 0.0316, 0.5832, 0.6483], ["O", "2i", 0.0809, 0.9942, 0.7905], ["O", "2i", 0.2136, 0.8929, 0.5919], ["O", "2i", 0.3842, 0.8292, 0.8807], ["N", "2i", 0.2803, 0.2234, 0.43], ["N", "2i", 0.3948, 0.8915, 0.2241]], "relaxed_in": "r²SCAN+rVV10", "starting_structure": "a measured one from the Crystallography Open Database"}, "ground_state": {"method": "r²SCAN+rVV10", "program": "our DFT code", "energy_above_hull_meV_per_atom": 76, "magnetic_order": "none"}, "notes_on_the_results": {"notes": ["The remaining notes are on the crystal's structure and ground state.", "Its volume ends 7% smaller than in the measured structure from which it began. The calculation leaves out thermal and zero-point expansion."]}, "run_times": {"this_property": ["Our DFT code, r²SCAN+rVV10 single point with density of states (68 atoms, 60 k-points, 400-point k-mesh for the density of states): 2.1 min on 16 vCPUs (AMD EPYC)."]}}